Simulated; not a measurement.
{"formula": "Ba12SrAu5", "space_group": "Immm", "property": "relaxed structure and formation energy", "method": {"name": "r²SCAN", "program": "dft", "known_error": "On alloys and other crystals with few anions or none in our tests, it missed measured formation enthalpies by 0.05 eV per atom and volumes by 1.5% on average. Its competing phases and elements may have used any of our builds. Put on one zero, their energies agreed within 0.13 meV per atom in nine of ten, but about one magnetic run in fifty ended in another state."}, "notes": ["A learned potential took the relaxation's first steps, and DFT finished it. No distortion of lower symmetry was looked for, except any that an order of spins or orbitals brings, so the crystal may be unstable against one.", "The values with spin–orbit coupling rest on a further run, with no atom moved and the spins started along c. All the others leave it out.", "The hull is built from a list of measured and predicted phases of these elements, in the same method. Most of those were relaxed by a learned potential and then loosely by DFT, which in a few left the potential's cell as it was.", "In our tests the cohesive energies of 22 transition metals missed by 0.4 eV per atom on average, and a compound carries its elements' errors in proportion.", "The states at the Fermi level are averaged over about 0.1 eV.", "A label such as Ba1 counts that element's sites, in the structure's order.", "The formation energy is relative to bcc Ba, fcc Sr (ferromagnetic in r²SCAN, unlike the real metal; the moments lower that metal by about 8 meV per Sr atom) and fcc Au.", "Our list of phases has no other structure of this formula, so none was compared."], "caution": "Some of these results are doubtful; see the notes after them.", "values": {"formation_energy_eV_per_atom": -0.438, "energy_above_hull_meV_per_atom": 43, "cohesive_energy_eV_per_atom": 2.85, "band_gap_eV": 0.0, "states_at_fermi_level_per_eV_per_atom": 0.89, "unenhanced_sommerfeld_coefficient_mJ_per_K2_per_mol_of_atoms": 2.09, "density_g_per_cm3": 5.3, "volume_Å3_per_atom": 47.4, "magnetic_order": "ferromagnetic", "kind_of_order_is_decided_in_this_method": true, "net_moment_μB_per_formula_unit": 1.12, "formation_energy_with_spin_orbit_eV_per_atom": -0.438, "band_gap_with_spin_orbit_eV": 0.0, "states_at_fermi_level_with_spin_orbit_per_eV_per_atom": 0.88, "dimensions_of_bonding": 3, "is_polar": false, "nearest_neighbours_Å": {"Au–Au": 3.0, "Ba–Au": 3.23, "Ba–Sr": 4.26}, "neighbours": {"Ba1": "2 Au at 3.23 and 3.25 Å (87° apart), 5 Ba (2 at 4.23, 2 at 4.34 and 1 at 4.41 Å) and 1 Sr at 4.40 Å", "Ba2": "3 Au (1 at 3.26 and 2 at 3.36 Å), 4 Ba (1 at 4.10, 1 at 4.27 and 2 at 4.34 Å) and 1 Sr at 4.26 Å", "Ba3": "4 Au (2 at 3.39, 1 at 4.07 and 1 at 4.24 Å, the nearest two 52° apart), 6 Ba at 4.14 to 4.54 Å and 1 Sr at 4.54 Å", "Sr": "12 Ba (4 at 4.26, 4 at 4.40 and 4 at 4.54 Å) [icosahedron]", "Au1": "8 Ba (4 at 3.23 and 4 at 4.07 Å)", "Au2": "1 Au at 3.16 Å and 8 Ba (2 at 3.25, 4 at 3.36 and 2 at 4.24 Å)", "Au3": "1 Au at 3.00 Å and 6 Ba (2 at 3.26 and 4 at 3.39 Å)"}, "lowest_mixture_of_other_formulas": [{"formula": "Ba3Au", "space_group": "P6_322", "share_of_atoms": 0.704, "formation_energy_eV_per_atom": -0.436, "structure_is_from": "our own calculations"}, {"formula": "Ba5SrAu3", "space_group": "P2/m", "share_of_atoms": 0.25, "formation_energy_eV_per_atom": -0.569, "structure_is_from": "Alexandria"}, {"formula": "Sr3Au2", "space_group": "R-3", "share_of_atoms": 0.046, "formation_energy_eV_per_atom": -0.693, "structure_is_from": "the Materials Project"}], "energy_above_that_mixture_meV_per_atom": 43}, "structure": {"cell": {"a": 11.474, "b": 12.048, "c": 12.343}, "sites": [["Ba", "8l", 0, 0.1831, 0.3088], ["Ba", "8m", 0.3213, 0, 0.1731], ["Ba", "8n", 0.1943, 0.3281, 0], ["Sr", "2a", 0, 0, 0], ["Au", "2c", 0.5, 0.5, 0], ["Au", "4h", 0, 0.3689, 0.5], ["Au", "4j", 0.5, 0, 0.3785]], "relaxed_in": "r²SCAN", "before_relaxation": {"source": "a calculated one from the Alexandria database", "space_group": "Immm", "cell": {"a": 11.404, "b": 11.912, "c": 12.47}, "sites": [["Ba", "8l", 0, 0.1833, 0.2994], ["Ba", "8m", 0.3185, 0, 0.1743], ["Ba", "8n", 0.2021, 0.3244, 0], ["Sr", "2a", 0, 0, 0], ["Au", "2c", 0.5, 0.5, 0], ["Au", "4h", 0, 0.3636, 0.5], ["Au", "4j", 0.5, 0, 0.3803]]}}, "notes_on_the_results": {"notes": ["DFT often gives a metal weak moments that the real one lacks, so this one's may not be real."]}, "run_times": {"relaxation_and_ground_state": ["The learned potential PET-MAD, first guess at the structure, which DFT may not use (18 atoms): 11 s on 4 vCPUs (Intel Xeon).", "r²SCAN single point, 2 runs (18 atoms): 59 s (45 k-points, light settings) and 88 s (16 k-points, spin-polarised) on 4 vCPUs.", "r²SCAN single point, 6 runs (spin-polarised, light settings): from 22 s (18 atoms, 45 k-points) to 1.8 min (36 atoms, 32 k-points) on 16 vCPUs, summing to 5.4 min.", "r²SCAN relaxation, 7 runs: from 16 s (18 atoms, 45 k-points, 5 steps) to 7.8 min (36 atoms, 64 k-points, spin-polarised, 2 steps) on 16 vCPUs, summing to 26 min.", "r²SCAN single point with band energies (18 atoms, 128 k-points, bands at 51 k-points, spin-polarised): 3.0 min on 16 vCPUs (Intel Xeon).", "r²SCAN single point with density of states (18 atoms, 3×3×3 k-mesh, 6×6×6 k-mesh for the density of states, spin-polarised): 1.7 min on 16 vCPUs (Intel Xeon).", "r²SCAN+SOC single point with density of states (18 atoms, 3×3×3 k-mesh, 6×6×6 k-mesh for the density of states): 4.5 min on 16 vCPUs (Intel Xeon).", "Together these used 11 vCPU-hours."]}}